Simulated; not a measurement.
{"formula": "RbVOF4", "space_group": "P2_1/c", "property": "relaxed structure and formation energy", "method": {"name": "r²SCAN", "program": "dft", "known_error": "On oxides and halides in our tests, it missed measured formation enthalpies by 0.07 eV per atom and volumes by 1% on average. Its competing phases and elements may have used any of our builds. Put on one zero, their energies agreed within 0.13 meV per atom in nine of ten, but about one magnetic run in fifty ended in another state."}, "notes": ["A learned potential took the relaxation's first steps, and DFT finished it. No distortion of lower symmetry was looked for, except any that an order of spins or orbitals brings, so the crystal may be unstable against one.", "The hull is built from a list of measured and predicted phases of these elements, in the same method. Most of those were relaxed by a learned potential and then loosely by DFT, which in a few left the potential's cell as it was.", "In our tests the cohesive energies of 22 transition metals missed by 0.4 eV per atom on average, and a compound carries its elements' errors in proportion.", "A label such as F1 counts that element's sites, in the structure's order.", "The formation energy is relative to bcc Rb, bcc V, O₂ molecules and F₂ molecules.", "Our list of phases has no other structure of this formula, so none was compared.", "In a chromate or an alkali metal's vanadate, the gap in r²SCAN can be too wide, as four were by 15 to 23% in our tests."], "values": {"formation_energy_eV_per_atom": -3.066, "energy_above_hull_meV_per_atom": 0, "cohesive_energy_eV_per_atom": 4.75, "band_gap_eV": 3.82, "gap_is_direct": true, "least_direct_gap_eV": 3.82, "density_g_per_cm3": 3.48, "volume_Å3_per_atom": 15.56, "magnetic_order": "none", "dimensions_of_bonding": 3, "is_polar": false, "nearest_neighbours_Å": {"V–O": 1.57, "V–F": 1.8, "Rb–F": 2.82}, "neighbours": {"Rb": "8 F at 2.82 to 3.23 Å and 3 O (1 at 3.15, 1 at 3.20 and 1 at 3.46 Å) [1 more F at 3.58 Å]", "V": "1 O at 1.57 Å and 5 F (3 at 1.80, 1 at 1.85 and 1 at 2.44 Å)", "O": "1 V at 1.57 Å and 3 Rb (1 at 3.15, 1 at 3.20 and 1 at 3.46 Å)", "F1, F2 and F4": "1 V at 1.80 Å and 2 Rb at 2.82 to 2.97 Å", "F3": "2 V at 1.85 and 2.44 Å (137° apart) and 2 Rb at 2.93 and 3.23 Å"}, "shortest_distances_of_other_pairs_Å": {"Rb–V": 3.76}, "lowest_mixture_of_other_formulas": [{"formula": "RbVF6", "space_group": "R-3", "share_of_atoms": 0.49, "formation_energy_eV_per_atom": -3.1, "structure_is_from": "OQMD"}, {"formula": "Rb2VOF5", "space_group": "I4mm", "share_of_atoms": 0.367, "formation_energy_eV_per_atom": -3.058, "structure_is_from": "Alexandria"}, {"formula": "V2O5", "space_group": "P4/n", "share_of_atoms": 0.143, "formation_energy_eV_per_atom": -2.478, "structure_is_from": "our own calculations"}], "energy_above_that_mixture_meV_per_atom": -70}, "structure": {"cell": {"a": 5.761, "b": 13.725, "c": 5.529, "beta": 94.6}, "sites": [["Rb", "4e", 0.2357, 0.1186, 0.0006], ["V", "4e", 0.2881, 0.6446, 0.9971], ["O", "4e", 0.216, 0.5795, 0.2131], ["F", "4e", 0.0282, 0.7136, 0.9162], ["F", "4e", 0.217, 0.5678, 0.7371], ["F", "4e", 0.4048, 0.7472, 0.6667], ["F", "4e", 0.4107, 0.1123, 0.5206]], "relaxed_in": "r²SCAN", "before_relaxation": {"source": "a guess, made by putting other elements into another crystal's structure, and relaxing or resizing it with learned potentials", "space_group": "P2_1/c", "cell": {"a": 5.789, "b": 14.299, "c": 5.688, "beta": 95.48}, "sites": [["Rb", "4e", 0.233, 0.1227, 0.0482], ["V", "4e", 0.2849, 0.6528, 0.9436], ["O", "4e", 0.2131, 0.5947, 0.1639], ["F", "4e", 0.0262, 0.7191, 0.8487], ["F", "4e", 0.2067, 0.5703, 0.7049], ["F", "4e", 0.3999, 0.7406, 0.6054], ["F", "4e", 0.4128, 0.1223, 0.5678]]}}, "notes_on_the_results": {"notes": ["Through its 1 O and 5 F, V shares corners with 2 V (V–F–V 137°). That count leaves out Rb.", "The V₂O₅ in the mixture lies 12 meV per atom below a measured form, which is in space group Pmmn (COD 2020756).", "No moments survive from a start with parallel spins.", "The band gap is direct, at the zone-boundary point k = (0.5, 0, 0). The conduction bands are as low at a point near k = (0.32, 0, −0.18), to within 0.01 eV. Here k is in the reciprocal axes of the conventional cell."]}, "run_times": {"relaxation_and_ground_state": ["The learned potential PET-OMat, first guess at the structure, which DFT may not use (28 atoms): 11 s on 4 vCPUs (AMD EPYC).", "r²SCAN single point (28 atoms, 18 k-points, spin-polarised): 34 s on 4 vCPUs (Intel Xeon).", "r²SCAN single point (28 atoms, 100 k-points): 29 s on 16 vCPUs (Intel Xeon).", "r²SCAN relaxation (28 atoms, 18 k-points, 8 steps): 21 s on 16 vCPUs (Intel Xeon).", "r²SCAN single point with band energies, 2 runs (28 atoms, 24 k-points): 10 s (bands at 44 k-points) and 23 s (bands at 62 k-points) on 16 vCPUs (Intel Xeon).", "Together these used 25 vCPU-minutes."]}}